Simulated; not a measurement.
{"formula": "Fe15ZnAl4", "space_group": "P4/mmm", "property": "magnetic ground state among collinear orders", "method": {"name": "r²SCAN", "program": "dft", "known_error": "On metals of V to Ni other than oxides and halides in our tests, it told rightly whether a magnet has a net moment or is an antiferromagnet in 82 of 96, made strong magnets' net moments 14% too large on average, and gave moments to 13 of 22 that have no magnetic order. Its competing phases and elements may have used any of our builds. Put on one zero, their energies agreed within 0.13 meV per atom in nine of ten, but about one magnetic run in fifty ended in another state."}, "notes": ["The moments are spins alone, and a site's is that within a sphere whose radius is about 0.4 of its atom's shortest bond.", "A label such as Fe1 counts that element's sites, in the structure's order.", "Moments that are too large can reverse the polarisation's sign, as they do in iron.", "r²SCAN puts the magnetic metals Cr, Fe and Co too low in energy beside many of their compounds, so one that has been made can seem unstable, most of all where that element is among its competing phases.", "In our tests r²SCAN made most magnetic metals' net moments too large, a few by over half. A weak moment can be several times too large, and even a large one may not be real."], "caution": "Some of these results are doubtful; see the notes after them.", "values": {"magnetic_order": "ferromagnetic", "kind_of_order_is_decided_in_this_method": true, "net_moment_μB_per_formula_unit": 36.57, "magnetisation_T": 1.77, "site_moments_μB": {"Fe1": 2.7, "Fe2": 2.58, "Fe3": 2.58, "Fe4": 2.58, "Fe5": 2.65, "Fe6": 2.58, "Zn": -0.1, "Al1": -0.17, "Al2": -0.18}, "spin_polarisation_at_fermi_level_percent": -53, "list_of_orders": [{"order": "parallel spins", "energy_meV_per_magnetic_atom": 0}, {"order": "spins opposed in none of the Fe2–Fe2 pairs at 2.57 Å, half of the Fe1–Fe5 pairs at 2.58 Å, none of the Fe2–Fe4 pairs at 2.58 Å and none of the Fe3–Fe5 pairs at 2.58 Å", "energy_meV_per_magnetic_atom": 30}, {"order": "spins opposed in none of the Fe2–Fe2 pairs at 2.57 Å, all of the Fe1–Fe5 pairs at 2.58 Å, none of the Fe2–Fe4 pairs at 2.58 Å and none of the Fe3–Fe5 pairs at 2.58 Å", "energy_meV_per_magnetic_atom": 68}, {"order": "spins opposed in all of the Fe2–Fe2 pairs at 2.57 Å, half of the Fe1–Fe5 pairs at 2.58 Å, half of the Fe2–Fe4 pairs at 2.58 Å and half of the Fe3–Fe5 pairs at 2.58 Å", "energy_meV_per_magnetic_atom": 352}]}, "structure": {"cell": {"a": 3.635, "c": 18.277}, "sites": [["Fe", "1a", 0, 0, 0], ["Fe", "2e", 0, 0.5, 0.5], ["Fe", "2g", 0, 0, 0.2002], ["Fe", "2g", 0, 0, 0.4], ["Fe", "4i", 0, 0.5, 0.1], ["Fe", "4i", 0, 0.5, 0.2999], ["Zn", "1c", 0.5, 0.5, 0], ["Al", "2h", 0.5, 0.5, 0.1996], ["Al", "2h", 0.5, 0.5, 0.3999]], "relaxed_in": "r²SCAN", "starting_structure": "a calculated one from the Alexandria database"}, "ground_state": {"method": "r²SCAN", "program": "dft", "energy_above_hull_meV_per_atom": 19}, "notes_on_the_results": {"notes": ["By their coarse meshes of k-points, the list's energies can be several meV off.", "The polarisation is averaged over about 0.1 eV, and is negative since it favours the minority spin.", "This is the lowest state found from 48 collinear starts. The list's distances and energies, per Fe, are from rougher runs with fewer k-points, on the structure relaxed from parallel spins. With the two compared states relaxed and with the full k-points, the best other state of short period (spins opposed in none of the Fe2–Fe2 pairs at 2.57 Å, none of Fe1–Fe5 at 2.58 Å, all of Fe2–Fe4 at 2.58 Å and none of Fe3–Fe5 at 2.58 Å) lies 55 meV per Fe higher. An order that turns over less often, as with two layers up and two down, or unevenly, as with one spin in four, lies closer to parallel spins, at +27 meV per Fe with the full k-points, but isn't counted as the best other state. The list leaves out further states, from +69 up."]}}